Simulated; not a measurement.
{"step": "AlCl3* → AlCl2* + Cl*", "covered_by": "Br*, 10 in the cell, or 7.3 a nm²", "face": "γ-TiAl(110)", "about": "Part of a network of reactions for the thermal atomic layer deposition of TiAl on itself. The slab was cut from the crystal at rev-vdW-DF2's lattice (a = 2.808, c = 4.064 Å), and is 8.4 Å thick, with its lowest 57% of atoms held and Al outermost. Its indices are those of the usual four-atom cell, whose a is √2 times that one. In rev-vdW-DF2 it had the lowest surface energy, by only 1 to 3%, of 8 endings of 5 low-index faces that aren't polar, each in its smallest cell, at chemical potentials midway between those of the film's equilibria with its two neighbouring solids. In rev-vdW-DF2's tests of this slab with Cl, CO and an adatom, a finer k-mesh than the energies' moved an energy of adsorption by up to 0.02 eV (1.3%), a wider cell (where the site was the same) by 0.02 eV (1.4%), and more held layers by 0.09 eV (6.0%), where the percentages are of those energies' mean size. The film is taken to be this form of the crystal, though it may grow in another, or be amorphous. The clean slab has no moment in rev-vdW-DF2, but r²SCAN+rVV10 has a magnetic state that is 5 meV an atom lower, which isn't used.", "method": "Plane-wave PAW DFT in our DFT code. rev-vdW-DF2 made the structures and vibrations, from starts that learned potentials proposed, and r²SCAN+rVV10, optB88-vdW and RPBE are single points on those structures. optB88-vdW is close kin to rev-vdW-DF2, so their agreement shows little. RPBE has no dispersion, so it binds large fragments too weakly, to the slab and to each other. A star marks what is adsorbed. Energies are electronic, with no zero-point energy unless they say so. PET-MAD ran with D3 dispersion. The slab is Al48Ti36, with its lowest 48 atoms held, in a cell of 1.37 nm² by 27.5 Å, with a dipole correction. Its k-mesh is 2×2 shifted for structures and 3×3 for energies, which are extrapolated from a Gaussian smearing of 0.2 eV. Each energy had a search for lower electronic states. rev-vdW-DF2's also tested for a magnet, and the other methods have spin only where it found one. In a bond or a structure the slab's atoms are marked (s) and the layer's (l), and z is from the slab's highest atom under the layer alone. Atoms count as bonded within 1.22 times the sum of their covalent radii plus 0.1 Å, and hollows of different stacking aren't told apart. Wavenumbers are with the slab held still, so by the reduced mass the stretch of a bond to one of its atoms is too low, by up to about half where that atom is much the lighter. The layer is held still too, so the stretch of a heavy atom's bond to one of its light atoms can be several times too low. The layer's copies are spectators, and whatever the equation names is added to them. Every structure has that same count, which stay whole on the slab but are arranged anew, and its energy is taken against the layer alone, as its own search arranged it, which needn't be the lowest way. What is added can squeeze the spectators into the rest of a small cell, which can cost more than on a wide face at this coverage. Only a metal atom that is added, bare or in a complex, may bond to spectators, and not if one of its ligands is their like. Any other bond to one counts as another species, and so as another step. Whether such a layer would form, or last at a process's temperature, isn't tested here. Each reactant and product is at its lowest found, in a cell of its own with the whole layer. But AlCl3* was sought by landing the free molecule, so a lower form may lie behind a barrier. A path may pass through such a form, and the values still count from the given one.", "the_layer_alone_in_rev-vdW-DF2": {"copies_by_their_bonds": {"Br to 2 Al": 4, "Br to 1 Al": 3, "Br to 1 Al and 2 Ti": 2, "Br to 1 Al and 1 Ti": 1}, "it_rebuilds_the_face": "It moves atoms of the slab by up to about 1.3 Å."}, "search": "The learned potential PET-MAD began 18 scans and 40 guesses with the bonds half made, tried tops in 80 further arrangements of the spectators, and refined the lowest. DFT tried 3 of its lowest paths, and a lower one may exist. Moves between sites, of the spectators too, are taken to be faster than the step.", "known_errors": ["Against 15 barriers of small molecules on Ru, Rh, Ir and NiAl, derived from measurements (three are those of functionals that match molecular beams, one of them RPBE), the mean absolute error was 0.41 eV (46% of the mean size) in rev-vdW-DF2, 0.50 (55%) in r²SCAN+rVV10, 0.35 (39%) in optB88-vdW and 0.16 (18%) in RPBE. On average rev-vdW-DF2 put the 7 from the gas 0.56 eV (77%) too low, the 5 splittings on the surface 0.29 eV (31%) too low and the 3 recombinations 0.28 eV (22%) too high. In rev-vdW-DF2, 29 differences between them of over 0.2 eV (0.87 on average) were 58% off, and 86% had the right sign. So rev-vdW-DF2 missed our pass mark (0.2 eV and 25%, with differences under 50% off and 85% right in sign). RPBE met it. Trends between faces are barely tested. No measured case had a halogen, a precursor or a large ligand, or was on Mo or a silicide.", "In all 26 whole reactions that were checked against tabulated enthalpies (of metal halides, carbonyls and RuO₄), all four methods put the way from the gaseous precursor to the film too far uphill, by a mean 1.6 to 1.9 eV a molecule (47% to 57% of the mean size). Their spread doesn't show this error, and how it's shared among the steps is unknown.", "That check is of clean faces. Among spectators only two values were checked, water's binding among O on Ru and CO's barrier to burning among O on Rh (with 0.44 of a layer, against the measured 0.5), and the mean absolute error was 0.18 eV (20% of the mean size) in rev-vdW-DF2, 0.33 (37%) in r²SCAN+rVV10, 0.18 (21%) in optB88-vdW and 0.27 (30%) in RPBE. These are too few for a pass.", "A lower arrangement may exist. A fragment that is no step's reactant has seldom had such a start.", "Of 161 random states and tops on covered faces, a search twice as long from another seed found one lower by over 0.1 eV for 29 (18%), by 1.12 eV at most, and only a higher one for 25. It found one for 1 of the 2 that had none.", "In 14 random cases with no spin in the narrower cells, VASP's r²SCAN+rVV10 gave the saddles' heights over their two ends within 0.008 eV of this program's on average (1.0% of their mean size), and 0.04 eV at worst."], "outcome": "The top is a saddle that was converged on DFT's forces, with a negative curvature along its mode. DFT relaxations from its two sides gave the structures before and after it. Those could stop at 0.05 eV/Å, so either may be a shelf and no true minimum.", "top_above_the_reactants_eV": {"covered": {"rev-vdW-DF2": 0.21, "r²SCAN+rVV10": 0.11, "optB88-vdW": 0.23, "RPBE": 0.61, "range": "0.50 eV, 172% of their mean size (0.12 eV without RPBE)"}, "clean": {"rev-vdW-DF2": 0.22, "r²SCAN+rVV10": 0.28, "optB88-vdW": 0.23, "RPBE": 0.25}}, "top_above_the_free_molecule_eV": {"covered": {"rev-vdW-DF2": -0.98, "r²SCAN+rVV10": -1.15, "optB88-vdW": -1.07, "RPBE": 0.4, "range": "1.55 eV, 172% of their mean size (0.17 eV without RPBE)", "signs": "differ, but only by RPBE's"}, "clean": {"rev-vdW-DF2": -1.78, "r²SCAN+rVV10": -1.85, "optB88-vdW": -1.76, "RPBE": -0.97}}, "rise_of_the_top_from_the_clean_face_eV": {"rev-vdW-DF2": 0.8, "r²SCAN+rVV10": 0.7, "optB88-vdW": 0.7, "RPBE": 1.37, "range": "0.67 eV, 75% of their mean size (0.10 eV without RPBE)", "signs": "agree"}, "rates": {"about": "By transition-state theory, at kT/h over the highest in free energy of the top and the two sides, with no tunnelling, diffusion or count of equivalent paths. Where two fragments meet, a constant is per site, and is to be multiplied by both coverages. The adsorbate's atoms vibrate harmonically on a rigid slab, with imaginary modes and those under 50 cm⁻¹ raised to that, which understates the entropy of what is loosely bound. They leave out the layer's own vibrations and the entropy of its arrangements. The products apart have no energy here, so no rise to them is counted.", "°C": [200, 300, 400], "forward": {"rev-vdW-DF2_zero_point_change_to_the_top_eV": -0.01, "rev-vdW-DF2_prefactor_over_the_top_at_300_°C_per_s": "5.6e+11", "log10_rate_constant_per_s": {"rev-vdW-DF2": [9.5, 9.9, 10.2], "r²SCAN+rVV10": [10.6, 10.8, 11.0], "optB88-vdW": [9.3, 9.7, 10.0], "RPBE": [5.3, 6.5, 7.3], "range": [5.3, 4.3, 3.7], "range_without_RPBE": [1.3, 1.1, 1.0]}}, "from_the_gas": {"about": "Of an ideal gas that is trapped at every collision, and then either leaves or takes this step, on 15 sites a nm². It assumes a free way to where the path begins, which may be a ready hole in the layer, so the real chance may be orders of magnitude lower.", "collisions_per_site_and_s_at_10_Pa": [7000.0, 6400.0, 5900.0], "log10_chance_per_collision_if_the_way_in_is_free": {"rev-vdW-DF2": [0.0, 0.0, 0.0], "r²SCAN+rVV10": [0.0, 0.0, 0.0], "optB88-vdW": [0.0, 0.0, 0.0], "RPBE": [-9.9, -9.0, -8.3], "range": [9.9, 9.0, 8.3], "range_without_RPBE": [0.0, 0.0, 0.0]}}}, "in_rev-vdW-DF2": {"apart": {"AlCl3*": "Cl to 1 Al; Al to a spectator's Br"}, "along_the_path": {"before": {"eV_against_the_top_on_the_structures_mesh": -0.16, "parting_Al1–Cl3_Å": 2.32, "bonded": "Cl to 1 Al (×2); Al to a spectator's Br (×2)"}, "top": {"eV_against_the_top_on_the_structures_mesh": 0.0, "parting_Al1–Cl3_Å": 3.01, "bonded": "Cl to 1 Al (×2); Al to a spectator's Br (×2)"}, "after": {"eV_against_the_top_on_the_structures_mesh": -0.07, "parting_Al1–Cl3_Å": 3.81, "bonded": "Cl to 1 Al (×2); Al to a spectator's Br (×2)"}}, "at_the_top": {"bonds_to_the_slab_Å": {"Cl3–Al(s)": [2.21], "Cl4–Al(s)": [2.42]}, "own_bonds_Å": {"Al1–Cl2": 2.09, "Al1–Cl4": 2.24}, "bader_charge_e": -0.12, "bader_charges_e": {"Al1": 2.32, "Cl2": -0.78, "Cl3": -0.82, "Cl4": -0.84}, "work_function_eV": {"the_layer_alone": 5.17, "with_it": 5.25}, "wavenumbers_cm-1": "28 68 81 98 130 158 180 218 234 274 388 536", "to_the_nearest_spectators_Å": ["Al1–Br(l) 2.40", "Al1–Br(l) 2.40", "Cl4–Br(l) 3.30"], "structure_Å": "Al1 0.00 0.00 2.90; Cl2 0.15 -0.25 4.97; Cl3 2.04 -2.02 2.00; Cl4 1.81 1.17 2.28; Al(s) 1.79 -1.65 -0.16; Al(s) 1.78 1.21 -0.14; Br(l) -1.41 -1.77 2.10; Br(l) -1.45 1.76 2.14; Br(l) 4.36 0.76 0.22"}}, "notes": ["AlCl3* is bound differently on the clean face (Al to 4 Al and 1 Ti; Cl to 1 Al (×2)), so the two faces' values are of unlike states.", "The two faces' tops are bound in unlike ways, so their difference includes a change of path."], "doubts": ["The barrier to getting through the layer from the gas has no estimate here, and may be what limits this step.", "Some of these results are doubtful; see the notes after them."], "notes_on_the_results": {"doubts": ["AlCl3*, with the layer, moves an atom of the slab by about 1.35 Å, so it doesn't simply lie on the face as that was cut.", "In rev-vdW-DF2 1 of 6 starts of AlCl3* didn't stay as they were. The lowest of those became AlCl2* + Cl*, 0.04 eV above the given state, which may be short-lived.", "On a rigid slab the saddle has no imaginary mode, so its lowest one is left out of the rates.", "The top, with the layer, moves an atom of the slab by about 1.37 Å, so it doesn't simply lie on the face as that was cut."]}, "run_times": ["a search for a fragment's layers with the learned potential PET-MAD (104 atoms): 5,865 s on 16 vCPUs (AMD EPYC).", "anneals by molecular dynamics, and relaxations with a learned potential, and not DFT (94 atoms): 144 s on one shared H100.", "relaxations with a learned potential, and not DFT (94 atoms): 2 s on one shared H100.", "rev-vdW-DF2 relaxation of a slab in our DFT code, 5 runs (94 atoms): 99 to 357 s each on 16 vCPUs (AMD EPYC, Intel Xeon).", "rev-vdW-DF2 single point on a slab in our DFT code, with a search for lower electronic states, 6 runs (94 to 98 atoms): 22 to 839 s each on 16 vCPUs (AMD EPYC, Intel Xeon).", "a search for a fragment's poses with the learned potential PET-MAD (88 atoms): 583 s on 16 vCPUs (AMD EPYC).", "a search for a step's saddles with the learned potential PET-MAD, 2 runs (88 to 98 atoms): 718 to 1,934 s each on 16 vCPUs (AMD EPYC, Intel Xeon).", "a search for a fragment's poses among spectators with the learned potential PET-MAD (98 atoms): 2,054 s on 16 vCPUs (Intel Xeon).", "rev-vdW-DF2 search for a saddle and its ends in our DFT code, with the learned potential PET-MAD choosing the steps (98 atoms): 834 s on 16 vCPUs (AMD EPYC).", "r²SCAN+rVV10 single point on a slab in our DFT code, with a search for lower electronic states, 3 runs (94 to 98 atoms): 263 to 441 s each on 16 vCPUs (Intel Xeon).", "optB88-vdW single point on a slab in our DFT code, with a search for lower electronic states, 3 runs (94 to 98 atoms): 53 to 89 s each on 16 vCPUs (AMD EPYC, Intel Xeon).", "RPBE single point on a slab in our DFT code, with a search for lower electronic states, 3 runs (94 to 98 atoms): 37 to 44 s each on 16 vCPUs (AMD EPYC).", "rev-vdW-DF2 force constants of an adsorbate by finite differences in our DFT code (98 atoms): 523 s on 16 vCPUs (Intel Xeon)."]}